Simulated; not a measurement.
{"formula": "Ta3NiB3", "space_group": "Cmcm", "property": "orbital make-up of the electronic states", "method": {"name": "r²SCAN, with Löwdin's projections of the states", "program": "our DFT code", "known_error": "In our tests on 61 crystals, our DFT code and VASP agreed within 0.05 eV on a centre and 1 point on a share nine times in ten, but another choice of orbitals often changes a share by 10 to 60% of itself, and typically moves a centre by 0.1 eV, or by 0.3 for an early metal's d and 0.7 for a metal's p."}, "notes": ["Our DFT code projects the states on free atoms' orbitals, made orthogonal by Löwdin's method, and our own script averages over energy, so counts and shares are approximate.", "A shell's centre is the mean energy of the middle 80% of its filled states, over all its element's atoms, and its marks are the means around their 10% and 90% points. Its count includes its share of the bonds, so a formally empty shell has one too.", "Energies are from the Fermi level, and states are counted down to −12 eV, or −17 for Ta 5d and B 2p. A shell may have gaps between its marks, so its centre is a mean and needn't be a level. Weight in a distant band can pull a mark far out, and the centre too.", "Densities of states are of both spins, and are converged to about 5%, except beside narrow peaks and in dips. Those at the Fermi level are averaged over about 0.1 eV, so beside a steep edge they take in its tail.", "The rest of the states lies in shells that aren't named, such as most elements' outer s, or in no orbital, as between the atoms. Most metals' empty p shells aren't projected on, so their neighbours' counts and shares take in part of that weight.", "These states are calculated without spin–orbit coupling, which would split Ta 5d."], "values": {"filled_shells": {"Ta 5d": {"electrons_per_atom": 4.0, "centre_eV": -3.11, "lower_mark_eV": -7.3, "upper_mark_eV": -0.7}, "Ni 3d": {"electrons_per_atom": 8.7, "centre_eV": -2.8, "lower_mark_eV": -4.5, "upper_mark_eV": -1.0}, "B 2p": {"electrons_per_atom": 2.6, "centre_eV": -4.31, "lower_mark_eV": -8.2, "upper_mark_eV": -1.7}}, "states_at_the_fermi_level_per_eV_per_atom": 0.47, "mean_states_per_eV_per_atom_in_ranges_from_the_fermi_level": {"−1.5 to 0 eV": 0.47, "−0.3 to 0 eV": 0.4, "0 to 0.3 eV": 0.39, "0 to 1.5 eV": 0.27}, "shares_at_the_fermi_level_percent": {"Ta 5d": 58, "Ni 3d": 27, "B 2p": 11, "the rest": 4}, "states_at_the_fermi_level_per_eV_per_atom_of_its_element": {"Ta 5d": 0.63, "Ni 3d": 0.88, "B 2p": 0.12}}, "structure": {"cell": {"a": 3.264, "b": 8.637, "c": 10.992}, "sites": [["Ta", "4c", 0, 0.0008, 0.25], ["Ta", "8f", 0, 0.2913, 0.1041], ["Ni", "4a", 0, 0, 0], ["B", "4c", 0, 0.7081, 0.25], ["B", "8f", 0, 0.4116, 0.6058]], "relaxed_in": "r²SCAN", "starting_structure": "a calculated one, made by putting other elements into a structure from the Materials Project or the Crystallography Open Database and relaxing it with the learned potential PET-OMat"}, "ground_state": {"method": "r²SCAN", "program": "our DFT code", "energy_above_hull_meV_per_atom": 20, "magnetic_order": "none"}, "notes_on_the_results": {"notes": ["Within 1.5 eV of the Fermi level the density of states, per eV and atom and averaged over about 0.1 eV, is highest (0.70) at the lower end of that range. Within 1.5 eV of the Fermi level it is lowest (0.12) at +0.95 eV."]}, "run_times": {"this_property": ["Our DFT code, r²SCAN single point with density of states (14 atoms, 576 k-points, 2,646-point k-mesh for the density of states): 48 s on 16 vCPUs (AMD EPYC)."]}}